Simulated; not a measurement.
{"formula": "Pu3PtIn3Ge2", "space_group": "P-62m", "property": "plasma frequency and Fermi velocity", "method": {"name": "r²SCAN", "program": "The DFT code and BoltzTraP2 26.3.1", "known_error": "In our tests on 28 metals, its plasma frequencies missed the measured ones by 13% in the median and were mostly too high, most of all in the magnets Fe and FeSn, at 1.7 and 2.6 times the measured."}, "notes": ["BoltzTraP2 interpolated the bands from 592 irreducible k-points. The sums over the Fermi surface are at 300 K, without spin–orbit coupling. The plasma frequency is Drude's, unscreened. All electrons are taken to have one mean free path λ, which isn't calculated. Correlations that make electrons heavier are left out.", "In reality an actinide's 5f bands are much changed by spin–orbit coupling and by correlation, which are left out, so these figures are only a rough guide wherever those bands reach the Fermi level.", "These are the figures of the magnetic order that is given, and can change much with that order.", "The remaining notes are on the crystal's structure and ground state.", "A partly filled 5f shell has several states in r²SCAN, and a calculation can end in one that is up to 0.1 eV per atom above the lowest, with another gap and another ranking of the magnetic orders. In our tests, r²SCAN's volumes for metals with moments on plutonium ran from 6% too small to 10% too large.", "The ground state's moments on plutonium are the spins alone, without the orbital moments that spin–orbit coupling brings. The real moments on plutonium, and their order, may be quite different, and in many such metals they vanish.", "DFT can miss strong correlation in the 5f bands of plutonium, so the real states at the Fermi level may be quite different.", "r²SCAN can give a metal moments that are too large, or that the real one lacks, and can choose the wrong order."], "structure": {"cell": {"a": 7.37, "c": 4.396}, "sites": [["Pu", "3f", 0.414, 0, 0], ["Pt", "1a", 0, 0, 0], ["In", "3g", 0.7577, 0, 0.5], ["Ge", "2d", "1/3", "2/3", 0.5]], "relaxed_in": "r²SCAN", "starting_structure": "a calculated one from the Open Quantum Materials Database"}, "values": {"plasma_frequency_eV": 1.39, "rms_fermi_velocity_1e5_m_per_s": 1.39, "resistivity_times_mean_free_path_1e-16_ohm_m2": 49.7, "lowest_plasma_frequency_eV": 0.95, "highest_plasma_frequency_eV": 1.57, "resistivity_times_mean_free_path_along_best_axis_1e-16_ohm_m2": 40.4, "resistivity_times_mean_free_path_along_worst_axis_1e-16_ohm_m2": 92.2, "spin_polarisation_of_current_percent": 45}, "ground_state": {"method": "r²SCAN", "program": "dft", "energy_above_hull_meV_per_atom": 0, "magnetic_order": "ferromagnetic"}, "notes_on_the_results": {"notes": ["The plasma frequency is 1.57 eV in the ab plane and 0.95 along c, with a root mean square of 1.39.", "The resistivity times λ is 40.4 × 10⁻¹⁶ Ω m² in the ab plane and 92.2 along c, with a harmonic mean of 49.7.", "The mean plasma frequency is 1.18 eV for the majority spin and 0.73 eV for the minority spin, which add in squares. In these sums the two spins have 0.86 and 0.03 states per eV and atom, with root-mean-square velocities of 1.20 and 4.20 × 10⁵ m/s. With one relaxation time, the current's spin polarisation is 45%, in favour of the majority spin."]}, "run_times": {"this_property": ["r²SCAN single point with band energies, 8 runs (9 atoms, 539 k-points, spin-polarised): from 99 s (bands at 96 k-points) to 2.8 min (bands at 320 k-points) on 16 vCPUs, summing to 18 min.", "BoltzTraP2, band interpolation and Boltzmann transport, 4 runs (9 atoms): from 5 s (14 bands, 48 irreducible k-points) to 14 s (15 bands, 592 irreducible k-points) on 4 vCPUs (AMD EPYC), summing to 31 s.", "Together these used 4.8 vCPU-hours."]}}